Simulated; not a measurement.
{"material": "amorphous SiO₂/largely crystalline HfO₂ with an oxide layer of 75% Na and 25% Tb", "family": "dipole layers between amorphous silica and largely crystalline hafnia", "design": {"dopant": "Na", "codopant": "Tb", "share": 25}, "added_cations_1e14_per_cm2": {"Na": 5.44, "Tb": 1.81}, "method": "Learned potentials made this structure. NEP89 quenched the two films, and PET-MAD relaxed them, and then, with every mass set to 25 u, melted the middle of the stack at 5000 K, held it at 3200 K for 4.5 ps, cooled it to 1400 K in 9 ps and then to 100 K, and relaxed it. r²SCAN in our DFT code at 500 eV (PAW, Γ point, dipole correction) then relaxed it for up to 12 steps, towards 0.12 eV/Å. Atoms tagged 0 stayed where the potentials put them, and those tagged 2 moved as one body. The undoped stacks' and crystalline oxides' values were calculated beforehand in our DFT code, with the same PAW files. A threshold shift is the vacuum step of a blank, which is the same stack with a layer of HfO₂, less this stack's. The learned potential is poor for open 4f shells, so it melted Y in place of Tb, and only the DFT relaxation tells the two apart. There Tb is trivalent, with its 4f electrons held in the core, so their levels are left out of the gap.", "check_against_measurements": "This method missed its check: for six elements, differences between mean shifts were 0.32 V off, where 0.25 was allowed and predicting no change gives 0.44. That supports a large change's direction, and not its size. The other quantities are unchecked. No measured shift was compared for Na. No measured shift was compared for Tb.", "limits": "There is no silicon channel, gate metal or fixed charge, and the layer was put at the interface by hand. The potentials have no explicit long-range electrostatics. PET-MAD's energies favour large dipoles more than r²SCAN's do, so it probably exaggerates differences between layers. The slab's free faces can set its gap. The melt's height is fixed by an assumed volume for each oxide, which the added thickness mostly repeats.", "note": "This is one small glass. Its step scatters from glass to glass by 0.6 to 1.2 V, depending on the layer, so only the mean of many is a prediction. A state's shares are as our DFT code divides it among the atoms, and another division would give other shares.", "caution": "Some of these results are doubtful; see the notes after them.", "zero_of_the_shifts": "The blank only adds HfO₂ to HfO₂, which should shift nothing, yet its vacuum step lies 0.26 ± 0.05 V from that of the stack with no layer, for an unknown cause. So the zero of these shifts is unsure by about that much, and those from the blank were mostly more negative than the measured ones.", "threshold_shift_of_all_cells_V": {"mean": -1.317, "standard_error": 0.083, "cells": 126, "mean_from_the_stack_with_no_layer": -1.059}, "r2SCAN": {"vacuum_step_hafnia_less_silica_eV": -0.139, "slab_gap_eV": 3.738, "highest_filled_state_shares": {"O": 0.95, "Si": 0.0, "Hf": 0.05, "Na": 0.0, "Tb": 0.0}, "lowest_empty_state_shares": {"O": 0.59, "Si": 0.3, "Hf": 0.0, "Na": 0.1, "Tb": 0.01}, "threshold_shift_V": -1.42, "largest_force_left_eV_per_angstrom": 0.072, "dopants": {"Na": {"effective_coordination_number": 4.31, "oxygen_bond_angstrom": 2.376, "share_of_its_oxygens_on_Si": 0.68, "share_of_its_oxygens_on_Hf": 0.45}, "Tb": {"effective_coordination_number": 5.17, "oxygen_bond_angstrom": 2.264, "share_of_its_oxygens_on_Si": 0.45, "share_of_its_oxygens_on_Hf": 0.73}}, "Si_O_Si_bridges": 43, "oxygens_on_one_Si": 10, "O_O_bonds": 0}, "structure_from_the_learned_potentials": {"cell_angstrom": [10.5, 10.5, 28.0], "elements": "O O Si O O O O Si Si O O Si O O O Si O O Si Si Si O O Si O O O Si O O Si Si O O O O O Si Si O O O Si Si O O Si O O Si O O O O O O O O O Si O Si Si O O O O Si Si O O Si O Hf O Hf O Hf Hf O O Hf Hf O O O O Hf O O O O O O O Hf O Hf O Hf O Hf O O Hf O O Hf O O O Hf O Hf O O O O O Hf O O O Hf O O O O Hf Hf O Hf Hf Hf O O O Hf O O O O O Hf O O Na Na O Na Na Na O O Tb Na Tb O", "tags": "01110100010100111001001000001100110001001010111011101010000110101111011111221112112122221122211211111212211122222222111112111212122112122221122211111111111111", "positions_angstrom": [[2.293, 9.936, 7.076], [7.825, 0.432, 9.785], [4.73, 4.01, 14.161], [3.091, 5.328, 10.925], [10.026, 10.475, 7.281], [9.047, 7.281, 12.275], [7.614, 9.796, 5.972], [3.198, 8.731, 6.481], [0.568, 2.601, 8.549], [4.445, 7.579, 11.903], [9.346, 1.275, 5.184], [4.579, 8.514, 10.505], [1.461, 1.271, 8.556], [9.196, 4.045, 5.315], [5.957, 1.527, 10.988], [6.442, 6.335, 9.659], [6.012, 3.996, 15.195], [6.15, 9.936, 8.127], [1.002, 10.329, 7.975], [8.04, 7.98, 15.49], [3.392, 6.002, 7.357], [3.493, 7.612, 7.634], [10.345, 5.483, 11.483], [0.441, 7.893, 5.681], [5.853, 1.203, 6.166], [0.282, 7.858, 7.322], [1.754, 5.787, 7.424], [6.083, 5.442, 6.623], [7.993, 6.136, 10.092], [4.886, 10.075, 10.269], [0.398, 6.431, 8.133], [9.341, 2.633, 6.104], [5.599, 5.454, 10.762], [3.737, 2.85, 10.512], [2.081, 8.043, 5.409], [0.166, 2.857, 7.007], [4.703, 9.292, 5.999], [3.111, 4.148, 9.737], [6.062, 10.117, 6.511], [10.09, 9.16, 5.1], [5.237, 3.166, 12.867], [6.029, 2.026, 8.627], [4.394, 5.921, 11.776], [9.2, 10.286, 5.876], [0.845, 9.534, 9.418], [1.548, 3.704, 9.297], [1.423, 8.229, 10.202], [9.614, 5.577, 7.537], [1.005, 8.117, 11.75], [4.667, 2.091, 11.783], [9.74, 2.354, 9.491], [6.267, 6.156, 8.066], [4.462, 5.485, 13.364], [4.55, 5.86, 6.156], [3.011, 8.415, 10.056], [10.116, 6.56, 5.169], [7.469, 5.895, 5.85], [5.995, 3.833, 6.627], [8.076, 2.392, 7.084], [6.134, 0.578, 9.511], [5.849, 7.82, 9.818], [9.087, 5.544, 5.96], [8.831, 1.428, 10.476], [3.85, 4.76, 8.327], [0.781, 6.495, 13.808], [8.052, 4.672, 12.387], [2.831, 7.303, 18.951], [0.152, 6.86, 12.43], [6.465, 2.39, 7.109], [9.271, 1.52, 11.946], [0.769, 6.868, 9.602], [8.699, 5.842, 11.535], [4.572, 4.831, 17.346], [8.166, 1.03, 18.767], [4.628, 0.689, 20.891], [8.12, 1.951, 22.47], [9.829, 3.671, 15.291], [1.118, 6.139, 18.714], [2.957, 3.517, 17.566], [6.366, 3.102, 22.899], [6.376, 2.134, 18.977], [6.266, 8.877, 17.566], [9.866, 4.536, 21.367], [10.034, 2.056, 18.541], [4.628, 5.938, 20.885], [9.873, 0.66, 22.844], [1.117, 0.694, 20.886], [4.622, 7.198, 22.467], [7.985, 2.333, 17.052], [8.124, 10.089, 17.438], [9.876, 8.351, 22.897], [8.124, 8.667, 21.084], [4.625, 8.665, 21.078], [6.314, 10.098, 19.248], [7.849, 6.678, 14.638], [4.621, 1.951, 22.47], [2.926, 2.157, 19.098], [4.579, 6.258, 18.768], [8.025, 4.874, 17.118], [6.297, 3.57, 17.464], [4.602, 7.65, 17.159], [1.118, 1.951, 22.468], [1.027, 10.0, 17.316], [1.117, 3.418, 21.077], [1.12, 7.202, 22.464], [2.908, 10.058, 19.143], [1.161, 4.591, 17.273], [9.706, 3.634, 17.265], [6.377, 0.66, 22.841], [4.62, 3.412, 21.075], [2.87, 5.909, 22.829], [9.873, 9.788, 21.37], [8.116, 5.944, 20.886], [2.869, 4.532, 21.364], [8.118, 3.417, 21.079], [1.112, 5.942, 20.884], [4.65, 2.281, 17.086], [2.837, 4.809, 19.235], [6.418, 4.79, 19.177], [9.902, 8.814, 17.616], [3.405, 3.461, 14.914], [2.87, 8.349, 22.895], [1.946, 1.865, 16.788], [4.662, 0.986, 18.805], [9.777, 4.793, 19.122], [6.371, 5.909, 22.843], [6.701, 8.917, 15.478], [6.37, 8.35, 22.9], [2.835, 8.803, 17.406], [6.376, 9.784, 21.372], [8.128, 0.693, 20.888], [1.244, 0.926, 18.699], [8.084, 6.166, 18.769], [6.369, 4.536, 21.369], [4.671, 10.229, 17.212], [9.868, 3.102, 22.897], [2.87, 0.659, 22.837], [8.122, 7.198, 22.471], [2.869, 3.1, 22.895], [6.36, 7.348, 18.984], [9.894, 10.109, 19.271], [1.123, 8.668, 21.073], [9.867, 5.91, 22.839], [2.874, 9.784, 21.37], [9.842, 7.307, 18.982], [3.669, 1.14, 12.623], [1.033, 8.434, 14.802], [8.408, 0.52, 15.381], [1.107, 7.515, 17.128], [1.37, 4.78, 14.968], [2.707, 0.562, 10.535], [0.001, 3.366, 12.107], [8.064, 7.561, 17.141], [2.944, 9.432, 15.448], [8.035, 4.626, 14.539], [4.731, 7.893, 14.606], [3.465, 1.046, 15.377], [9.428, 8.833, 15.475]]}, "structure_after_r2SCAN": {"cell_angstrom": [10.5, 10.5, 28.0], "elements": "O O Si O O O O Si Si O O Si O O O Si O O Si Si Si O O Si O O O Si O O Si Si O O O O O Si Si O O O Si Si O O Si O O Si O O O O O O O O O Si O Si Si O O O O Si Si O O Si O Hf O Hf O Hf Hf O O Hf Hf O O O O Hf O O O O O O O Hf O Hf O Hf O Hf O O Hf O O Hf O O O Hf O Hf O O O O O Hf O O O Hf O O O O Hf Hf O Hf Hf Hf O O O Hf O O O O O Hf O O Na Na O Na Na Na O O Tb Na Tb O", "tags": "01110100010100111001001000001100110001001010111011101010000110101111011111221112112122221122211211111212211122222222111112111212122112122221122211111111111111", "positions_angstrom": [[2.293, 9.936, 7.076], [7.813, 0.43, 9.812], [4.608, 4.281, 13.952], [3.099, 5.389, 10.838], [10.026, 10.475, 7.281], [9.092, 7.411, 11.991], [7.614, 9.796, 5.972], [3.198, 8.731, 6.481], [0.568, 2.601, 8.549], [4.385, 7.724, 11.753], [9.346, 1.275, 5.184], [4.578, 8.614, 10.371], [1.461, 1.271, 8.556], [9.196, 4.045, 5.315], [5.969, 1.603, 10.995], [6.488, 6.439, 9.62], [5.916, 4.247, 14.915], [6.15, 9.936, 8.127], [1.002, 10.329, 7.975], [7.795, 8.461, 14.982], [3.392, 6.002, 7.357], [3.493, 7.612, 7.634], [10.414, 5.519, 11.503], [0.441, 7.893, 5.681], [5.853, 1.203, 6.166], [0.282, 7.858, 7.322], [1.754, 5.787, 7.424], [6.083, 5.442, 6.623], [8.059, 6.21, 9.926], [4.869, 10.182, 10.228], [0.398, 6.431, 8.133], [9.341, 2.633, 6.104], [5.629, 5.6, 10.725], [3.705, 2.859, 10.409], [2.081, 8.043, 5.409], [0.166, 2.857, 7.007], [4.703, 9.292, 5.999], [3.072, 4.175, 9.699], [6.062, 10.117, 6.511], [10.09, 9.16, 5.1], [5.108, 3.461, 12.637], [6.029, 2.026, 8.627], [4.372, 6.073, 11.652], [9.2, 10.286, 5.876], [0.784, 9.551, 9.405], [1.522, 3.738, 9.251], [1.448, 8.268, 10.143], [9.614, 5.577, 7.537], [1.111, 8.173, 11.704], [4.659, 2.233, 11.689], [9.749, 2.305, 9.49], [6.267, 6.156, 8.066], [4.389, 5.766, 13.246], [4.55, 5.86, 6.156], [3.013, 8.533, 9.891], [10.116, 6.56, 5.169], [7.469, 5.895, 5.85], [5.995, 3.833, 6.627], [8.076, 2.392, 7.084], [6.144, 0.616, 9.519], [5.887, 7.927, 9.746], [9.087, 5.544, 5.96], [8.857, 1.395, 10.496], [3.85, 4.76, 8.327], [0.587, 6.773, 13.825], [8.046, 4.778, 12.177], [2.658, 7.727, 18.489], [0.148, 6.976, 12.356], [6.465, 2.39, 7.109], [9.26, 1.456, 11.978], [0.792, 6.888, 9.588], [8.778, 5.919, 11.36], [4.419, 5.242, 16.887], [8.006, 1.442, 18.3], [4.455, 1.149, 20.413], [7.947, 2.411, 21.992], [9.66, 4.025, 14.866], [0.941, 6.562, 18.243], [2.804, 3.918, 17.118], [6.193, 3.562, 22.421], [6.211, 2.549, 18.583], [6.08, 9.316, 17.096], [9.693, 4.997, 20.889], [9.882, 2.486, 18.119], [4.454, 6.399, 20.407], [9.7, 1.121, 22.366], [0.943, 1.155, 20.408], [4.449, 7.659, 21.989], [7.832, 2.77, 16.655], [7.948, 10.523, 16.948], [9.702, 8.812, 22.419], [7.95, 9.127, 20.606], [4.452, 9.126, 20.6], [6.14, 10.529, 18.762], [7.463, 7.194, 14.102], [4.448, 2.411, 21.992], [2.751, 2.585, 18.661], [4.412, 6.682, 18.293], [7.89, 5.308, 16.678], [6.142, 3.957, 17.098], [4.432, 8.063, 16.697], [0.944, 2.412, 21.99], [0.842, 10.412, 16.808], [0.944, 3.879, 20.599], [0.946, 7.662, 21.986], [2.728, 10.484, 18.663], [0.998, 4.988, 16.829], [9.57, 4.043, 16.868], [6.203, 1.121, 22.363], [4.446, 3.873, 20.597], [2.696, 6.369, 22.351], [9.7, 10.249, 20.892], [7.942, 6.405, 20.408], [2.695, 4.992, 20.886], [7.944, 3.878, 20.601], [0.938, 6.402, 20.406], [4.508, 2.683, 16.695], [2.675, 5.252, 18.756], [6.249, 5.249, 18.724], [9.711, 9.248, 17.111], [3.249, 3.776, 14.634], [2.697, 8.809, 22.417], [1.777, 2.254, 16.367], [4.484, 1.404, 18.356], [9.619, 5.24, 18.66], [6.197, 6.37, 22.365], [6.491, 9.449, 15.008], [6.197, 8.811, 22.422], [2.633, 9.179, 16.956], [6.202, 10.245, 20.894], [7.955, 1.154, 20.41], [1.083, 1.338, 18.212], [7.906, 6.632, 18.299], [6.195, 4.996, 20.891], [4.473, 10.648, 16.738], [9.694, 3.563, 22.419], [2.697, 1.12, 22.359], [7.948, 7.659, 21.993], [2.696, 3.561, 22.417], [6.197, 7.797, 18.512], [9.717, 10.536, 18.774], [0.949, 9.129, 20.595], [9.693, 6.371, 22.361], [2.7, 10.245, 20.892], [9.636, 7.754, 18.483], [3.693, 1.311, 12.602], [0.839, 8.898, 14.368], [8.121, 0.915, 14.794], [0.919, 7.93, 16.682], [1.276, 4.936, 14.584], [2.637, 0.638, 10.611], [-0.498, 3.451, 12.604], [7.842, 7.987, 16.612], [2.777, 9.73, 14.991], [7.841, 5.138, 14.321], [4.56, 8.252, 14.239], [3.362, 1.32, 14.987], [9.212, 9.257, 14.952]]}, "notes_on_the_results": {"known_limit": "Where our DFT code holds a lanthanide's 4f shell in the core, it uses pslibrary's PAW files with an added f projector. That projector was set by agreement with VASP, so a repeat in VASP isn't wholly independent. "}, "run_times": ["melt and quench of 2 cells with the learned potential PET-MAD, 64 runs (158 atoms): 2,491 to 6,196 s each on 4 vCPUs (AMD EPYC, Intel Xeon).", "r²SCAN relaxation in our DFT code, 127 runs (158 atoms): 100 to 1,220 s each on 16 vCPUs (AMD EPYC, Intel Xeon).", "HSE06 single point in our DFT code, 4 runs (158 atoms): 748 to 918 s each on 16 vCPUs (Intel Xeon)."]}